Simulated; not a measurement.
{"formula": "Ba5Bi3", "space_group": "P6_3/mcm", "property": "surface energy and band edges", "of": {"face": "(1 0 -1 1)", "termination": "half a plane of Ba, with Bi at 0.80 Å, Ba at 0.95 Å, BaBi at 1.44 Å, Ba at 1.93 Å, Bi at 2.08 Å, 2 Ba at 2.91 Å and Bi at 3.73 Å beneath it as cut"}, "method": {"name": "r²SCAN+rVV10 on a slab, with HSE06 for the band edges that are marked so", "program": "dft", "known_error": "Magnets with a gap are untested, and on ten faces of other crystals ionisation energies were on average 0.8 eV too low in r²SCAN and 0.4 eV off in HSE06, and up to 1.7 and 1.1 too low."}, "notes": ["The slab was started in the crystal's magnetic order, and no other was tried at the face.", "The band edges given are the crystal's own.", "The surface stress is rough: in our test on one face of a metal, it went from 0.8 to 1.9 N/m with the mesh and the thickness.", "The cut leaves half of one plane on each side, and a face that ends in a whole plane can have very different values.", "The cut breaks 13.3 Ba–Bi (3.50 to 4.16 Å) and 10.0 Ba–Ba (3.92 to 4.49 Å) bonds per nm², for the two new faces together.", "The slab's atoms weren't shaken in DFT, so any distortion that orders the orbitals at the face may have been missed. In our tests with a U on six faces whose ions have a choice of orbitals, shaking lowered two surface energies, by 12 and 23%.", "The slab is bare and stoichiometric. A learned potential (PET-OMat) chose its cut and starting positions, from which r²SCAN+rVV10 relaxed it, with its middle held. A reconstruction may have been missed.", "The remaining notes are on the crystal's structure and ground state.", "Without spin–orbit coupling, the gap in r²SCAN+rVV10 of a compound of Pb, Bi or Po can be far wider than the real one, as it is in PbTe and Bi₂Te₃.", "With spin–orbit coupling a gap in r²SCAN+rVV10 is usually too narrow, so it needn't be nearer the real one than the gap without.", "r²SCAN+rVV10 can choose the wrong magnetic order, or give one to a crystal that really has none."], "caution": "Some of these results are doubtful; see the notes after them.", "structure": {"cell": {"a": 10.195, "c": 7.842}, "sites": [["Ba", "4d", "1/3", "2/3", 0], ["Ba", "6g", 0.2544, 0, 0.25], ["Bi", "6g", 0.6092, 0, 0.25]], "relaxed_in": "r²SCAN+rVV10", "starting_structure": "a calculated one from the Materials Project", "slab": {"atoms": 48, "thickness_A": 17.6, "surface_cell": {"a": 10.19, "b": 12.86, "gamma": 66.7}}}, "values": {"surface_energy_J_per_m2": 0.6, "ionisation_energy_eV": 2.88, "electron_affinity_eV": 2.73, "ionisation_energy_hse06_eV": 2.8, "electron_affinity_hse06_eV": 2.64, "work_function_eV": 2.58, "gap_at_face_eV": 0.0, "tensile_surface_stress_averaged_over_directions_N_per_m": 0.2, "outer_atoms_move_out_from_slab_middle_A": {"Ba": -0.49}}, "ground_state": {"method": "r²SCAN+rVV10", "program": "dft", "energy_above_hull_meV_per_atom": 0, "magnetic_order": "ferromagnetic", "kind_of_order_is_decided_in_this_method": false}, "notes_on_the_results": {"notes": ["The slab has no gap. That may be because its faces have states of their own, but also because its d or f electrons have filled other orbitals than in the crystal, so all its values are doubtful.", "In the slab's middle the Fermi level lies 0.2 eV above the crystal's gap. In a thick crystal, charge would pass between the face and the inside and bend the bands, so the ionisation energy and the affinity may be too high by about as much.", "HSE06 was run on a mesh that is coarse for a slab with no gap, so its band edges are less sure.", "The values leave out spin–orbit coupling, which takes the crystal's gap from 0.16 to 0.00 eV, and can move both band edges. If it inverts the bands, the real face may have states that cross the gap.", "Another cut of this face gives 0.65 J/m².", "The remaining notes are on the crystal's structure and ground state.", "The magnetic order is undecided, since a rougher run with opposed spins, which are slight within the atomic spheres, ended near or below parallel spins and wasn't followed up."]}, "run_times": {"this_property": ["The learned potential PET-OMat, first guess at the structure, which DFT may not use (16 atoms): 7 s on 4 vCPUs (Intel Xeon).", "The learned potential PET-OMat, screening and relaxations of candidate slabs, 3 runs (at most 96 atoms): from 52 s (1 face) to 5.8 min (12 faces) on 16 vCPUs, summing to 8.1 min.", "r²SCAN+rVV10 single point, 24 runs (spin-polarised): from 12 s (16 atoms, 45 k-points) to 5.7 min (96 atoms, 6 k-points, cell with vacuum) on 16 vCPUs (AMD EPYC), summing to 55 min.", "r²SCAN+rVV10 single point, 2 runs (24 k-points, spin-polarised, cell with vacuum): 3.9 min (64 atoms) and 19 min (96 atoms) on 32 vCPUs.", "r²SCAN+rVV10 relaxation in a fixed cell, 14 runs (spin-polarised, cell with vacuum): from 42 s (32 atoms, 9 k-points, 5 steps) to 9.3 min (64 atoms, 6 k-points, 7 steps) on 16 vCPUs, summing to 45 min.", "HSE06 single point with band energies, 3 runs (16 atoms, 12 k-points, spin-polarised): from 62 s to 65 s (both of those: bands at 3 k-points) on 16 vCPUs (AMD EPYC), summing to 3.2 min.", "r²SCAN+rVV10 single point with band energies (16 atoms, 12 k-points, bands at 1 k-point, spin-polarised): 16 s on 4 vCPUs (AMD EPYC).", "r²SCAN+rVV10 single point with band energies (16 atoms, 36 k-points, bands at 1 k-point, spin-polarised): 15 s on 16 vCPUs (AMD EPYC).", "HSE06 single point, 3 runs (32 atoms, 4 k-points, spin-polarised, cell with vacuum): 36 to 40 min each on 32 vCPUs (AMD EPYC), summing to 1.9 h.", "HSE06 single point, unfinished (32 atoms, 6 k-points, spin-polarised, cell with vacuum): 5.0 h on 16 vCPUs (AMD EPYC).", "Together these used 184 vCPU-hours.", "These runs were for 6 cuts of its faces together."]}}